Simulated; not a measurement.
{"formula": "FeAu2ScO6", "space_group": "C2/c", "property": "magnetic ordering temperature, exchange couplings and magnons", "method": {"name": "r²SCAN+U (U = 2.5 eV on Fe) fit to collinear orders' energies, with a classical Monte Carlo", "program": "The DFT code and UppASD 6.0.2", "known_error": "On oxides and fluorides with a U it was mostly too low, and came within a quarter of the measured ordering temperature for 7 of 9 in our first test but only 1 of 11 in a second, where it gave 0.1 to 2 times the measured one, and it was far too high for a ferromagnetic iodide."}, "notes": ["These values belong to the calculated collinear order, which may well not be the real one, and another order would have others.", "The couplings are from the energies of collinear orders, with the relaxed crystal held. 19 runs were made, in cells of up to 40 atoms. The k-meshes have 36 to 75 points.", "The Curie–Weiss temperature is much rougher than an ordering temperature, and can have the wrong sign where couplings compete.", "A coupling's neighbours are the number of such pairs that an atom of its first site has, on average.", "With the same couplings, quantum spins S would have mean-field and Curie–Weiss temperatures (S + 1)/S times as large as these classical ones.", "With a U the couplings and magnons may still be too strong. Classical spins order too low, which can hide that in the temperature.", "The values leave out spin–orbit coupling.", "The remaining notes are on the crystal's structure and ground state.", "In our tests on oxides, the gap in r²SCAN with a U missed measured ones by 0.5 eV on average, and was about as often too wide as too narrow.", "r²SCAN+U can choose the wrong magnetic order, or give one to a crystal that really has none."], "caution": "Some of these results are doubtful; see the notes after them.", "structure": {"cell": {"a": 11.655, "b": 7.42, "c": 5.869, "beta": 104.79}, "sites": [["Fe", "4e", 0, 0.1897, 0.25], ["Au", "8f", 0.243, 0.1354, 0.7395], ["Sc", "4e", 0, 0.6251, 0.25], ["O", "8f", 0.0743, 0.1859, 0.585], ["O", "8f", 0.0869, 0.413, 0.1261], ["O", "8f", 0.1776, 0.1169, 0.2182]], "relaxed_in": "r²SCAN+U (U = 2.5 eV on Fe)", "starting_structure": "a calculated one from the Alexandria database"}, "values": {"neel_temperature_K": 11, "mean_field_temperature_K": 26, "curie_weiss_temperature_K": -31, "model_keeps_the_order": null, "magnon_bandwidth_meV": null, "mean_spins_with_what_they_induce_μB": {"Fe": 5.0}, "chief_couplings": [{"pair": "Fe–Fe", "distance_Å": 4.07, "neighbours": 2, "spins": "opposed", "J_meV": -2.93}, {"pair": "Fe–Fe", "distance_Å": 5.46, "neighbours": 2, "spins": "opposed", "J_meV": 0.25}, {"pair": "Fe–Fe", "distance_Å": 5.87, "neighbours": 2, "spins": "parallel", "J_meV": -0.46}, {"pair": "Fe–Fe", "distance_Å": 5.89, "neighbours": 2, "spins": "opposed", "J_meV": -1.02}, {"pair": "Fe–Fe", "distance_Å": 6.91, "neighbours": 4, "spins": "parallel", "J_meV": 0.13}, {"pair": "Fe–Fe", "distance_Å": 7.22, "neighbours": 2, "spins": "opposed", "J_meV": -0.01}, {"pair": "Fe–Fe", "distance_Å": 7.42, "neighbours": 2, "spins": "parallel", "J_meV": -0.09}, {"pair": "Fe–Fe", "distance_Å": 8.04, "neighbours": 4, "spins": "parallel", "J_meV": -0.03}]}, "ground_state": {"method": "r²SCAN+U", "program": "dft", "energy_above_hull_meV_per_atom": 133, "magnetic_order": "antiferromagnetic"}, "notes_on_the_results": {"notes": ["They are fitted to E = −Σ J e·e over pairs of unit vectors, so a positive J favours parallel spins. There are 8 couplings, out to 8.0 Å, which take in those of longer bonds. The fit misses the energies by 0.01 meV per spin, where those energies span 7.4 meV per spin.", "All of one atom's couplings add up to: Fe +6.72 meV. In such a sum each counts as positive where it favours this order. In the model, parallel spins lie 7.4 meV per spin above this order, with the structure held.", "Cooled in UppASD, the model ends in a spiral or canted state, 0.02 meV per spin below this order. That gain is 0.6% of the cooled state's energy. In that state the Fe–Fe pairs at 5.46 Å that are opposed in this order have a mean cosine of −0.40, and the Fe–Fe pairs at 5.89 Å that are opposed in this order have a mean cosine of −0.86. The gain is under twice what the fit misses its own energies by, so it doesn't show which state is really lower.", "In a classical Monte Carlo (UppASD) the cooled state orders at 11 K, against 26 K in mean field. That state isn't the collinear order that was calculated, but is nearly level with it and has no net moment either, so its temperatures are taken for the crystal's."]}, "run_times": {"this_property": ["r²SCAN+U single point, 19 runs (spin-polarised): from 15 s (40 atoms, 36 k-points) to 1.7 min (40 atoms, 45 k-points) on 16 vCPUs, summing to 17 min.", "UppASD, classical Heisenberg Monte Carlo temperature scan with the model's ground state (2 spins and 20 couplings per cell, supercells of some thousands of spins): 20 s on 16 vCPUs (AMD EPYC).", "Together these used 4.7 vCPU-hours."]}}